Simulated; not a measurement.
{"material": "Cmcm TiSi₂(010) on P4/mmm NbIr(110)", "family": "joints between two conductors", "design": {"substrate": "NbIr", "film": "TiSi2 Cmcm", "fit": 1}, "method": "One abrupt interface between two stoichiometric slabs in vacuum, at 0 K, with the film strained to the substrate. Indices are on the axes of each space group's standard setting. Each crystal was relaxed beforehand in r²SCAN+rVV10 in VASP. The learned potential PET-MAD ranked its faces and endings, and with D3 chose the arrangement, and but for magnetic metals and some other magnets set the film's thinning and inner displacements and each slab's far face, which DFT holds as they are. r²SCAN+rVV10 in our DFT code (PAW, 480 eV, dipole correction) relaxed up to 6 Å on each side of the interface, and the same atoms of each slab alone, for up to three pairs of endings. The values are those of the pair with the highest work of separation less the cost of its two cuts, which is the potential's less what the bare slabs gain in DFT.", "check_against_measurements": {"summary": "The works were compared with published values for 30 pairs. The 6 pairs of solid elements, whose values rest on estimated surface energies, were 0.27 J/m² off (root mean square), but the 24 of a metal on a carbide, nitride or boride, mostly measured as liquid drops and then raised by 28% (the median by which the solid metals' calculated surface energies exceed their liquids' measured surface tensions), were 1.3 J/m² too high on average, and their differences hardly beat predicting none (1.15 against 1.26 J/m²). The work functions of 41 faces, nearly all of elements, were 0.31 eV off, and 0.11 eV too low on average. Works between other compounds, and the distance, are unchecked. About a fifth of the library was added after this comparison: most of its magnets, ordered alloys and semimetals, every crystal of over 24 atoms, and those with Pr, Nd or a noble gas.", "properties": {"work of separation": {"bar": "missed, with an error in a change of 1.18 J/m², against a bar of 0.45 and 1.44 for predicting no change", "least_change_taken_as_resolved": "1.45 J/m²"}, "contact potential": {"bar": "missed, with an error in a change of 0.41 eV, against a bar of 0.30 and 0.82 for predicting no change", "least_change_taken_as_resolved": "0.45 eV"}}}, "warnings": ["Nothing tests how far the two crystals would react in time, or whether this interface could be grown. Other faces, endings or oxygen contents can give very different values."], "substrate": {"formula": "NbIr", "space_group": "P4/mmm", "lattice_lengths_A": [2.853, 2.853, 3.857], "face": "(110)", "cells_in_the_ending": 1, "outer_planes_before_relaxing": "NbIr, NbIr at 2.0 Å", "on_the_relaxed_bare_face": "each element's outermost atom lies at a depth of 0.0 Å for Nb and 0.1 Å for Ir", "bare_work_function_eV": 4.65}, "film": {"formula": "TiSi2", "space_group": "Cmcm", "lattice_lengths_A": [3.522, 13.501, 3.563], "face": "(010)", "cells_in_the_ending": 1, "outer_planes_before_relaxing": "Si, Ti at 0.6 Å, Si₂ at 2.6 Å", "on_the_relaxed_bare_face": "each element's outermost atom lies at a depth of 0.0 Å for Si and 0.5 Å for Ti", "note": "The lattice lengths are the unstrained crystal's, and the bare levels the strained film's.", "bare_work_function_eV": 4.27}, "fit": "5 cells of TiSi₂(010) on 4 of NbIr(110), with [201] along [001], in 62.2 Å² and 108 atoms; the film is strained by +1.6% and −2.3% in the plane and +0.4% along its normal", "values": {"work_of_separation_J_per_m2": 4.73, "shortest_distance_across_A": 2.35, "contact_potential_eV": -0.38}, "standard_errors": {}, "definitions": {"work_of_separation_J_per_m2": "The energy to part the interface into two relaxed slabs, with the film still strained.", "shortest_distance_across_A": "The shortest distance between an atom of the substrate and one of the film.", "contact_potential_eV": "The film's work function less the substrate's, on the bare faces that join."}, "search": ["the learned potential PET-MAD, with D3's dispersion, relaxed 30 placings of 3 pairs of endings, and has a work of separation of 5.01 J/m² for this one", "NbIr ends, before relaxing and in one cell of its face, in NbIr, NbIr at 2.0 Å", "TiSi₂ ends, before relaxing and in one cell of its face, in Si, Ti at 0.6 Å, Si₂ at 2.6 Å", "NbIr's (110) is (100) on the fcc-like axes that are often used for it"], "other_endings": ["in the same DFT with TiSi₂ ending in Si₂, Ti at 2.0 Å, Si at 2.6 Å, which ranks 0.16 J/m² behind: contact potential +0.63 eV and work of separation 4.74 J/m², with a bare work function of 5.29 eV for TiSi₂ and Si–Ir nearest across (its joined cell's furthest atom, of Ir, moved 0.65 Å)", "in the same DFT with TiSi₂ ending in Ti, Si at 0.6 Å, Si at 2.2 Å, Ti at 2.8 Å, which ranks 0.46 J/m² behind: contact potential −0.99 eV and work of separation 4.43 J/m², with a bare work function of 3.66 eV for TiSi₂ and Si–Ir nearest across (its joined cell's furthest atom, of Si, moved 1.29 Å; less sure, for a rearranged joined cell)"], "bonding": "shortest distance across 2.35 Å (Si–Ir, the film's atom first); contacts within 1.17 times their covalent radii and 0.7 Å of both atoms' shortest: Si–Ir 12.9 per nm² at 2.35–2.76 Å, Si–Nb 12.9 per nm² at 2.45–2.96 Å, Ti–Ir 6.4 per nm² at 2.83–2.99 Å, Ti–Nb 6.4 per nm² at 2.87–3.08 Å", "structure": {"cell_A": [[7.714, 0.0, 0.0], [0.0, 8.069, 0.0], [0.0, 0.0, 38.4]], "symbols": "Nb Ir Nb Ir Nb Ir Nb Ir Nb Ir Nb Ir Nb Ir Nb Ir Nb Ir Nb Ir Nb Ir Nb Ir Nb Ir Nb Ir Nb Ir Nb Ir Nb Ir Nb Ir Nb Ir Nb Ir Nb Ir Nb Ir Nb Ir Nb Ir Si Ti Si Si Ti Si Si Ti Si Si Ti Si Si Ti Si Si Ti Si Si Ti Si Si Ti Si Si Ti Si Si Ti Si Si Ti Si Si Ti Si Si Ti Si Si Ti Si Si Ti Si Si Ti Si Si Ti Si Si Ti Si Si Ti Si Si Ti Si", "substrate_atoms": 48, "positions_from_the_learned_potential_A": [[0.0, 2.02, 7.19], [1.93, 0.0, 7.29], [0.0, 0.0, 9.23], [1.93, 2.02, 9.22], [7.71, 2.02, 11.25], [1.93, 0.0, 11.26], [0.0, 0.08, 13.27], [1.98, 2.03, 13.29], [0.0, 2.01, 15.25], [1.93, 8.06, 15.36], [7.62, 0.39, 17.32], [2.26, 1.96, 17.4], [0.0, 6.06, 7.19], [1.93, 4.04, 7.29], [0.0, 4.04, 9.23], [1.93, 6.05, 9.22], [7.71, 6.06, 11.25], [1.93, 4.04, 11.26], [7.71, 3.95, 13.27], [1.87, 6.05, 13.28], [0.04, 6.04, 15.22], [1.93, 4.05, 15.42], [7.66, 3.53, 17.36], [1.52, 6.09, 17.47], [3.86, 2.02, 7.19], [5.79, 0.0, 7.29], [3.86, 0.0, 9.23], [5.78, 2.02, 9.22], [3.85, 2.02, 11.25], [5.78, 0.0, 11.26], [3.85, 8.0, 13.26], [5.72, 2.01, 13.29], [3.83, 2.03, 15.23], [5.79, 0.01, 15.38], [3.95, 7.67, 17.34], [5.22, 2.12, 17.47], [3.86, 6.06, 7.19], [5.79, 4.04, 7.29], [3.86, 4.04, 9.23], [5.78, 6.05, 9.22], [3.85, 6.06, 11.25], [5.78, 4.04, 11.26], [3.86, 4.12, 13.27], [5.85, 6.06, 13.29], [3.86, 6.09, 15.24], [5.78, 4.03, 15.36], [3.88, 4.57, 17.34], [6.29, 5.98, 17.39], [7.36, 3.19, 31.21], [1.96, 4.0, 30.61], [1.19, 2.39, 28.66], [0.42, 4.81, 28.63], [7.36, 3.2, 26.64], [1.96, 4.0, 26.05], [5.81, 4.0, 24.48], [0.42, 4.82, 23.87], [7.35, 3.21, 21.91], [1.96, 4.01, 21.86], [1.13, 2.35, 19.94], [0.49, 4.9, 19.36], [1.19, 6.42, 31.21], [3.5, 7.23, 30.61], [2.73, 5.62, 28.66], [1.96, 8.04, 28.63], [1.19, 6.42, 26.64], [3.5, 7.23, 26.05], [7.36, 7.23, 24.48], [1.96, 8.04, 23.9], [1.21, 6.43, 21.91], [3.51, 7.24, 21.91], [2.79, 5.66, 19.95], [1.94, 8.06, 18.94], [2.73, 1.58, 31.21], [5.05, 2.39, 30.61], [4.28, 0.78, 28.66], [3.51, 3.2, 28.63], [2.73, 1.58, 26.64], [5.04, 2.39, 26.05], [1.19, 2.39, 24.48], [3.5, 3.19, 23.88], [2.71, 1.58, 21.91], [5.03, 2.39, 21.88], [4.24, 0.75, 19.95], [3.48, 3.04, 19.23], [4.27, 4.81, 31.21], [6.59, 5.61, 30.61], [5.82, 4.01, 28.66], [5.05, 6.43, 28.63], [4.27, 4.81, 26.64], [6.59, 5.62, 26.05], [2.73, 5.62, 24.48], [5.05, 6.42, 23.88], [4.28, 4.81, 21.9], [6.6, 5.63, 21.88], [5.82, 4.03, 19.89], [5.05, 6.41, 19.33], [5.82, 8.03, 31.21], [0.42, 0.77, 30.61], [7.36, 7.23, 28.66], [6.59, 1.58, 28.63], [5.82, 8.04, 26.64], [0.42, 0.78, 26.05], [4.27, 0.78, 24.48], [6.58, 1.59, 23.87], [5.82, 8.04, 21.92], [0.41, 0.77, 21.9], [7.39, 7.23, 19.92], [6.56, 1.61, 19.34]], "relaxed_positions_A": [[0.0, 2.02, 7.19], [1.93, 0.0, 7.29], [0.0, 0.0, 9.23], [1.93, 2.02, 9.22], [7.71, 2.02, 11.25], [1.93, 0.0, 11.26], [-0.0, 0.07, 13.27], [1.96, 2.02, 13.29], [0.01, 2.01, 15.25], [1.93, 8.07, 15.39], [7.61, 0.38, 17.33], [2.34, 1.95, 17.46], [0.0, 6.06, 7.19], [1.93, 4.04, 7.29], [0.0, 4.04, 9.23], [1.93, 6.05, 9.22], [7.71, 6.06, 11.25], [1.93, 4.04, 11.26], [7.71, 3.97, 13.27], [1.9, 6.05, 13.29], [0.02, 6.03, 15.21], [1.93, 4.04, 15.44], [7.69, 3.52, 17.35], [1.52, 6.12, 17.46], [3.86, 2.02, 7.19], [5.79, 0.0, 7.29], [3.86, 0.0, 9.23], [5.78, 2.02, 9.22], [3.85, 2.02, 11.25], [5.78, 0.0, 11.26], [3.85, 8.01, 13.27], [5.75, 2.01, 13.29], [3.83, 2.04, 15.21], [5.78, 0.0, 15.38], [3.96, 7.7, 17.33], [5.24, 2.11, 17.45], [3.86, 6.06, 7.19], [5.79, 4.04, 7.29], [3.86, 4.04, 9.23], [5.78, 6.05, 9.22], [3.85, 6.06, 11.25], [5.78, 4.04, 11.26], [3.86, 4.11, 13.26], [5.82, 6.06, 13.29], [3.84, 6.07, 15.25], [5.78, 4.04, 15.37], [3.88, 4.55, 17.35], [6.34, 5.96, 17.45], [7.33, 3.23, 31.22], [1.93, 4.03, 30.61], [1.16, 2.43, 28.67], [0.39, 4.85, 28.63], [7.33, 3.23, 26.64], [1.93, 4.04, 26.06], [5.78, 4.04, 24.49], [0.38, 4.85, 23.91], [7.32, 3.23, 21.92], [1.93, 4.04, 21.89], [1.11, 2.4, 19.98], [0.41, 4.95, 19.29], [1.16, 6.45, 31.22], [3.47, 7.26, 30.61], [2.7, 5.65, 28.67], [1.93, 8.07, 28.63], [1.16, 6.46, 26.64], [3.47, 7.26, 26.06], [7.33, 7.27, 24.49], [1.93, 8.07, 23.92], [1.17, 6.46, 21.91], [3.48, 7.26, 21.91], [2.75, 5.68, 19.98], [1.93, 8.07, 18.96], [2.7, 1.61, 31.22], [5.01, 2.42, 30.61], [4.25, 0.81, 28.67], [3.48, 3.23, 28.63], [2.7, 1.62, 26.64], [5.01, 2.42, 26.06], [1.16, 2.42, 24.49], [3.47, 3.22, 23.91], [2.68, 1.61, 21.91], [5.0, 2.42, 21.88], [4.21, 0.81, 19.94], [3.44, 3.12, 19.29], [4.24, 4.84, 31.22], [6.56, 5.65, 30.61], [5.79, 4.04, 28.67], [5.02, 6.46, 28.63], [4.24, 4.84, 26.64], [6.56, 5.65, 26.06], [2.7, 5.65, 24.49], [5.02, 6.46, 23.92], [4.25, 4.84, 21.92], [6.57, 5.66, 21.88], [5.78, 4.04, 19.93], [5.01, 6.43, 19.33], [5.79, 8.07, 31.22], [0.39, 0.81, 30.61], [7.33, 7.27, 28.67], [6.56, 1.62, 28.63], [5.79, 8.07, 26.64], [0.38, 0.81, 26.06], [4.24, 0.81, 24.49], [6.55, 1.62, 23.92], [5.78, 8.07, 21.93], [0.37, 0.81, 21.91], [7.36, 7.27, 19.94], [6.56, 1.64, 19.33]], "largest_force_eV_per_A": 0.034}, "run_times": ["structure search with the learned potential PET-MAD and D3 (108 atoms): 149 s on 16 vCPUs (Intel Xeon).", "r²SCAN+rVV10 relaxation of a slab in our DFT code, 7 runs (48 to 108 atoms): 38 to 465 s each on 16 vCPUs (Intel Xeon).", "r²SCAN+rVV10 single point of a slab in our DFT code, 7 runs (48 to 108 atoms): 31 to 276 s each on 16 vCPUs (AMD EPYC, Intel Xeon)."]}